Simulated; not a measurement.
{"material": "amorphous Ga₀.₈Ba₀.₂O₁.₄ on InAs", "family": "amorphous insulators on silicon, germanium and other cubic channels", "design": {"channel": "InAs", "host": "Ga", "guest": "Ba", "share": 0.2, "nitrogen": 0}, "what": "one periodic stack of amorphous Ga₀.₈Ba₀.₂O₁.₄ and InAs(001), with two interfaces", "formula": "Ba14Ga56In48As40O110", "method": "A stack is periodic, with two abrupt interfaces on InAs(001), and has no native oxide, interlayer, hydrogen or fixed charge. Both of the channel's faces end in In. The insulator has just enough extra anions to take the electrons of the faces' cut bonds. The insulator was melted and quenched between the faces by the learned potential PET-MAD, with every mass set to 25 u, under restraints that keep the channel whole, its back bonds free of anions, the anions apart and the film unpolarised. Then r²SCAN relaxed it for up to about eight steps at one k-point, with the channel's inner planes held, and lined up the two sides by the potentials at their atoms. The insulator's edges are medians over 6 cells of the glass alone, which PET-MAD quenched and r²SCAN relaxed. They are from PBE0 with 1/ε∞ of exact exchange, in one snapshot of PET-MAD's zero-point and 300 K vibrations. The channel's edges are HSE06's at r²SCAN's lattice, with the valence edge raised as spin–orbit coupling raises r²SCAN's. The code is our DFT code, but for the channel's lattice and spin–orbit shift and the glass's ε∞, which are VASP's.", "check_against_measurements": {"summary": "This method failed its check, against internal photoemission from one group on 12 channels and photoemission from seven groups on silicon. Between channels, a change in the insulator's conduction edge over the channel's valence edge was 0.68 eV off (root mean square), where 0.5 was allowed and predicting no change gives 0.70. A change of insulator was 0.69 eV off for electrons, against 0.64, and 0.87 for holes, against 0.92. Without silica, both were about twice as far off as predicting no change. Against internal photoemission, the conduction edges of insulators other than silica lay 0.5 eV too low on silicon, on average, and 0.5 eV too high on germanium. Barriers for holes were 0.7 eV too high on average, and Al₂O₃'s and HfO₂'s on silicon 0.9 to 2.3 eV too high. Nine of the alloy channels weren't compared, SiGe among them. The channel's gap, which the barrier for electrons subtracts, is unchecked, as are the density, the permittivity and the bonds.", "properties": {}}, "caveats": ["The potential feels no long-range field, and it sets where the ions near the interface end up, and so the interface's dipole. Melting eight pairs again in r²SCAN moved their mean barriers by up to 0.7 eV, and the standard errors leave that out.", "A stack has a gap if r²SCAN gives it over 0.3 eV at its one k-point. The others are averaged in, and the mean is unsound if they are the majority.", "By our own rule, a cell is partly crystallised if its cations' strongest Bragg peak is over half a perfect crystal's. Glassy ones have 0.15 to 0.4 of it, and some lie between.", "The hybrid's gaps of these glasses can miss those of real films by about 2 eV either way. Silica's is 9.9 eV against a measured 8.9 (Afanas'ev and Stesmans, 2000)."], "this_stack": {"electron_barrier_ev": 1.529, "hole_barrier_ev": 3.519, "r2scan_gap_at_one_k_point_ev": 1.209}, "mean_of_all_stacks": {"electron_barrier_ev": 1.84, "hole_barrier_ev": 3.207, "percent_with_a_gap": 100.0}, "partly_crystallised": false, "strongest_bragg_peak_of_the_cations": 0.166, "mean_atom_of_the_channel_faces": {"bonds_to_insulator_anions": 2.625, "bonds_to_insulator_cations": 0.5, "bonds_along_the_face": 0.0, "share_with_under_four_bonds": 0.0}, "largest_force_left_ev_angstrom": 0.142, "quench_ps": 14.1, "structure_from_learned_potential": {"lattice_angstrom": [[12.219, 0.0, 0.0], [0.0, 12.219, 0.0], [0.0, 0.0, 34.977]], "sites_fractional": [["In", 0.0271, 0.0107, 0.4343], ["In", 0.2522, 0.2515, 0.4266], ["In", 0.0239, 0.4993, 0.4411], ["In", 0.2449, 0.7602, 0.4408], ["In", 0.5168, 0.0203, 0.4384], ["In", 0.7679, 0.2727, 0.4388], ["In", 0.5222, 0.5467, 0.4261], ["In", 0.795, 0.7802, 0.4366], ["As", 0.1298, 0.3859, 0.3896], ["As", 0.3903, 0.1293, 0.3904], ["As", 0.1292, 0.8749, 0.3901], ["As", 0.3679, 0.6453, 0.3912], ["As", 0.6324, 0.3862, 0.3941], ["As", 0.8844, 0.1365, 0.3964], ["As", 0.6392, 0.8852, 0.3969], ["As", 0.8942, 0.6283, 0.3957], ["In", 0.0025, 0.2543, 0.3488], ["In", 0.2565, 0.0028, 0.3501], ["In", 0.003, 0.7528, 0.3486], ["In", 0.2576, 0.5088, 0.3476], ["In", 0.5103, 0.2595, 0.349], ["In", 0.757, 0.0096, 0.3511], ["In", 0.5102, 0.7636, 0.3504], ["In", 0.7602, 0.5109, 0.3508], ["As", 0.125, 0.125, 0.3057], ["As", 0.375, 0.375, 0.3057], ["As", 0.125, 0.625, 0.3057], ["As", 0.375, 0.875, 0.3057], ["As", 0.625, 0.125, 0.3057], ["As", 0.875, 0.375, 0.3057], ["As", 0.625, 0.625, 0.3057], ["As", 0.875, 0.875, 0.3057], ["In", 0.0, 0.0, 0.262], ["In", 0.25, 0.25, 0.262], ["In", 0.0, 0.5, 0.262], ["In", 0.25, 0.75, 0.262], ["In", 0.5, 0.0, 0.262], ["In", 0.75, 0.25, 0.262], ["In", 0.5, 0.5, 0.262], ["In", 0.75, 0.75, 0.262], ["As", 0.125, 0.375, 0.2183], ["As", 0.375, 0.125, 0.2183], ["As", 0.125, 0.875, 0.2183], ["As", 0.375, 0.625, 0.2183], ["As", 0.625, 0.375, 0.2183], ["As", 0.875, 0.125, 0.2183], ["As", 0.625, 0.875, 0.2183], ["As", 0.875, 0.625, 0.2183], ["In", 0.0, 0.25, 0.1747], ["In", 0.25, 0.0, 0.1747], ["In", 0.0, 0.75, 0.1747], ["In", 0.25, 0.5, 0.1747], ["In", 0.5, 0.25, 0.1747], ["In", 0.75, 0.0, 0.1747], ["In", 0.5, 0.75, 0.1747], ["In", 0.75, 0.5, 0.1747], ["As", 0.125, 0.125, 0.131], ["As", 0.375, 0.375, 0.131], ["As", 0.125, 0.625, 0.131], ["As", 0.375, 0.875, 0.131], ["As", 0.625, 0.125, 0.131], ["As", 0.875, 0.375, 0.131], ["As", 0.625, 0.625, 0.131], ["As", 0.875, 0.875, 0.131], ["In", 0.9964, 0.0062, 0.0849], ["In", 0.2498, 0.2513, 0.0865], ["In", 0.0002, 0.4983, 0.0876], ["In", 0.2577, 0.7445, 0.0861], ["In", 0.4979, 0.0013, 0.0893], ["In", 0.7542, 0.2506, 0.0854], ["In", 0.4977, 0.5078, 0.0845], ["In", 0.7544, 0.7443, 0.0879], ["As", 0.1293, 0.3847, 0.0427], ["As", 0.3738, 0.1182, 0.0449], ["As", 0.1337, 0.8776, 0.0443], ["As", 0.3868, 0.6408, 0.0377], ["As", 0.6388, 0.3896, 0.0421], ["As", 0.8747, 0.1281, 0.0394], ["As", 0.6392, 0.8869, 0.0493], ["As", 0.8733, 0.6161, 0.0413], ["In", 0.9983, 0.2662, 0.9996], ["In", 0.2587, 0.9855, 0.9954], ["In", 0.0063, 0.7461, 0.006], ["In", 0.2514, 0.5121, 0.9968], ["In", 0.5084, 0.2496, 0.0095], ["In", 0.7377, 0.9979, 0.9938], ["In", 0.5385, 0.7882, 0.9956], ["In", 0.7896, 0.4743, 0.9902], ["O", 0.8618, 0.8316, 0.7884], ["O", 0.1423, 0.421, 0.5677], ["Ba", 0.8668, 0.4963, 0.7053], ["O", 0.2734, 0.8656, 0.8361], ["Ga", 0.2527, 0.2581, 0.9579], ["Ga", 0.2485, 0.8789, 0.7166], ["O", 0.1854, 0.0026, 0.7436], ["O", 0.743, 0.4631, 0.7702], ["Ba", 0.7241, 0.2477, 0.589], ["O", 0.2751, 0.1093, 0.9558], ["Ga", 0.0523, 0.8658, 0.6425], ["O", 0.8868, 0.409, 0.4624], ["O", 0.0889, 0.7057, 0.8137], ["Ga", 0.8615, 0.6758, 0.5355], ["O", 0.1032, 0.2361, 0.9488], ["O", 0.1173, 0.2676, 0.7545], ["O", 0.5253, 0.4693, 0.9008], ["Ga", 0.6624, 0.6886, 0.6808], ["Ga", 0.4874, 0.9574, 0.9332], ["Ga", 0.964, 0.9132, 0.9472], ["Ga", 0.4242, 0.6553, 0.5198], ["Ga", 0.8768, 0.9814, 0.7784], ["O", 0.7823, 0.7481, 0.4973], ["O", 0.8272, 0.0257, 0.8328], ["O", 0.8336, 0.4611, 0.8553], ["Ba", 0.4705, 0.2721, 0.6794], ["Ga", 0.3662, 0.9078, 0.4947], ["O", 0.6276, 0.6481, 0.8727], ["Ga", 0.0674, 0.6537, 0.9282], ["O", 0.7493, 0.5427, 0.5234], ["O", 0.989, 0.7336, 0.623], ["O", 0.445, 0.5386, 0.4842], ["O", 0.3164, 0.5167, 0.9391], ["O", 0.0342, 0.1151, 0.8813], ["Ga", 0.0771, 0.7544, 0.5766], ["Ga", 0.985, 0.273, 0.6267], ["Ga", 0.181, 0.091, 0.4994], ["Ga", 0.607, 0.1976, 0.9336], ["Ga", 0.1363, 0.245, 0.6993], ["O", 0.1132, 0.6594, 0.4648], ["O", 0.6147, 0.1613, 0.4537], ["Ga", 0.9652, 0.2479, 0.7716], ["Ga", 0.114, 0.4234, 0.7535], ["Ga", 0.9567, 0.9075, 0.5083], ["O", 0.7678, 0.068, 0.6909], ["O", 0.5454, 0.6625, 0.9562], ["Ba", 0.6675, 0.6805, 0.7793], ["O", 0.7531, 0.8259, 0.6526], ["O", 0.7633, 0.0792, 0.7658], ["Ga", 0.8626, 0.4794, 0.8044], ["Ga", 0.7737, 0.1603, 0.8117], ["O", 0.8759, 0.9833, 0.5428], ["Ga", 0.9025, 0.042, 0.5887], ["Ba", 0.3737, 0.7974, 0.6065], ["O", 0.3267, 0.2998, 0.9109], ["O", 0.3302, 0.7604, 0.5021], ["Ba", 0.6671, 0.9055, 0.5495], ["O", 0.1492, 0.8675, 0.6009], ["O", 0.8673, 0.2776, 0.7328], ["O", 0.3006, 0.3193, 0.4796], ["O", 0.3355, 0.3996, 0.5495], ["O", 0.3999, 0.8984, 0.9726], ["Ga", 0.302, 0.1033, 0.7418], ["Ga", 0.9403, 0.004, 0.8685], ["O", 0.1211, 0.9056, 0.6858], ["Ba", 0.1983, 0.1027, 0.5954], ["Ga", 0.1404, 0.431, 0.6462], ["O", 0.3352, 0.1672, 0.7865], ["O", 0.855, 0.2683, 0.6517], ["O", 0.1956, 0.5336, 0.7724], ["Ga", 0.4069, 0.4036, 0.5004], ["O", 0.4649, 0.8599, 0.893], ["O", 0.172, 0.6453, 0.559], ["Ba", 0.6999, 0.8523, 0.8831], ["O", 0.9411, 0.9641, 0.634], ["O", 0.5014, 0.9773, 0.4973], ["Ga", 0.5922, 0.325, 0.86], ["Ga", 0.0447, 0.01, 0.7217], ["O", 0.7634, 0.6026, 0.6492], ["O", 0.8755, 0.6245, 0.794], ["O", 0.3913, 0.6052, 0.5686], ["O", 0.0074, 0.5383, 0.902], ["O", 0.1563, 0.2048, 0.5323], ["Ba", 0.3941, 0.6321, 0.6964], ["O", 0.9831, 0.4158, 0.7796], ["O", 0.5206, 0.3085, 0.756], ["O", 0.3364, 0.3486, 0.9874], ["O", 0.0171, 0.6795, 0.7303], ["O", 0.5558, 0.079, 0.7795], ["O", 0.9869, 0.1644, 0.5914], ["O", 0.3401, 0.9077, 0.4438], ["O", 0.5646, 0.7006, 0.5297], ["Ga", 0.4524, 0.0611, 0.5479], ["Ga", 0.1903, 0.3454, 0.5212], ["O", 0.759, 0.0457, 0.6077], ["Ga", 0.8699, 0.1813, 0.6944], ["Ga", 0.1454, 0.8056, 0.8508], ["Ga", 0.502, 0.9407, 0.7768], ["O", 0.6597, 0.2596, 0.8148], ["Ga", 0.6092, 0.2122, 0.502], ["O", 0.5404, 0.0827, 0.6932], ["Ba", 0.6103, 0.5697, 0.5934], ["Ga", 0.5123, 0.5629, 0.8567], ["O", 0.6221, 0.9097, 0.9532], ["O", 0.868, 0.715, 0.8699], ["O", 0.5943, 0.1279, 0.5445], ["Ga", 0.4162, 0.405, 0.9363], ["Ga", 0.9008, 0.7717, 0.7376], ["O", 0.1166, 0.411, 0.6994], ["Ga", 0.6284, 0.3802, 0.7817], ["O", 0.1642, 0.7104, 0.8911], ["O", 0.0223, 0.1372, 0.6923], ["Ga", 0.6236, 0.5859, 0.9218], ["O", 0.0234, 0.893, 0.8452], ["O", 0.4671, 0.2369, 0.8482], ["O", 0.3908, 0.6495, 0.8517], ["O", 0.2586, 0.0964, 0.8811], ["O", 0.1063, 0.9686, 0.9461], ["Ga", 0.8336, 0.7201, 0.6263], ["O", 0.7404, 0.2887, 0.4995], ["O", 0.5411, 0.7023, 0.6466], ["O", 0.7832, 0.7178, 0.5773], ["O", 0.9224, 0.9211, 0.7266], ["O", 0.6437, 0.6466, 0.4461], ["Ba", 0.3359, 0.7195, 0.9349], ["O", 0.5145, 0.8356, 0.8117], ["O", 0.9759, 0.7594, 0.9466], ["O", 0.0831, 0.9768, 0.494], ["O", 0.2576, 0.5115, 0.6323], ["O", 0.5279, 0.3138, 0.9541], ["O", 0.3636, 0.8675, 0.6789], ["Ga", 0.8239, 0.4143, 0.51], ["Ga", 0.8624, 0.5743, 0.8888], ["Ga", 0.1087, 0.6003, 0.5124], ["O", 0.2509, 0.7473, 0.7405], ["O", 0.2802, 0.1883, 0.6993], ["O", 0.8788, 0.3709, 0.5573], ["O", 0.5195, 0.3256, 0.5218], ["Ga", 0.4798, 0.2041, 0.7943], ["O", 0.1521, 0.1339, 0.4502], ["Ba", 0.9147, 0.2997, 0.8963], ["Ga", 0.3821, 0.1733, 0.888], ["Ga", 0.2659, 0.5217, 0.5787], ["O", 0.3844, 0.9692, 0.743], ["O", 0.7803, 0.705, 0.7188], ["Ga", 0.4071, 0.8067, 0.8477], ["O", 0.9017, 0.9035, 0.4592], ["O", 0.9978, 0.4352, 0.6249], ["O", 0.886, 0.3546, 0.9683], ["O", 0.9907, 0.0826, 0.7705], ["O", 0.9882, 0.7777, 0.5349], ["Ga", 0.1349, 0.6734, 0.7622], ["Ga", 0.4766, 0.9469, 0.6986], ["Ga", 0.9952, 0.4527, 0.571], ["O", 0.6438, 0.1396, 0.9795], ["O", 0.6839, 0.258, 0.8943], ["Ga", 0.6547, 0.0528, 0.7302], ["O", 0.1377, 0.6364, 0.9751], ["O", 0.3884, 0.1732, 0.5782], ["Ga", 0.146, 0.0944, 0.9193], ["Ga", 0.4502, 0.3057, 0.5712], ["O", 0.4967, 0.0998, 0.9141], ["O", 0.4688, 0.9393, 0.5763], ["O", 0.5929, 0.9047, 0.7327], ["O", 0.1338, 0.2741, 0.6439], ["Ga", 0.9337, 0.7358, 0.8232], ["Ba", 0.1652, 0.0694, 0.819], ["Ga", 0.6662, 0.6451, 0.4966], ["O", 0.5786, 0.6146, 0.7183], ["O", 0.1225, 0.4577, 0.493], ["Ga", 0.7918, 0.9681, 0.652], ["O", 0.7662, 0.5487, 0.933], ["O", 0.5358, 0.3526, 0.61], ["O", 0.8674, 0.9631, 0.9113], ["O", 0.8947, 0.2455, 0.8183], ["O", 0.3014, 0.0219, 0.5233], ["Ba", 0.1975, 0.5304, 0.8528], ["O", 0.8863, 0.9094, 0.9918], ["O", 0.5589, 0.4466, 0.8261], ["O", 0.9719, 0.5704, 0.5381]]}, "structure_after_r2scan": {"lattice_angstrom": [[12.219, 0.0, 0.0], [0.0, 12.219, 0.0], [0.0, 0.0, 34.977]], "sites_fractional": [["In", 0.0162, 0.9965, 0.4347], ["In", 0.2414, 0.2382, 0.4266], ["In", 0.0125, 0.4842, 0.4422], ["In", 0.2366, 0.7478, 0.4417], ["In", 0.5027, 0.0023, 0.4393], ["In", 0.7546, 0.2574, 0.4396], ["In", 0.512, 0.533, 0.4271], ["In", 0.7816, 0.7654, 0.4373], ["As", 0.1232, 0.3777, 0.3902], ["As", 0.3843, 0.1212, 0.3911], ["As", 0.1254, 0.8664, 0.3908], ["As", 0.3621, 0.6371, 0.3918], ["As", 0.6261, 0.3771, 0.3945], ["As", 0.8778, 0.1276, 0.3971], ["As", 0.6327, 0.8766, 0.397], ["As", 0.8879, 0.6186, 0.3968], ["In", 0.996, 0.2476, 0.3493], ["In", 0.2505, 0.9975, 0.3502], ["In", 0.9968, 0.7459, 0.3494], ["In", 0.2513, 0.5019, 0.3481], ["In", 0.5032, 0.2527, 0.3494], ["In", 0.7511, 0.003, 0.3514], ["In", 0.5042, 0.7569, 0.3508], ["In", 0.7543, 0.5048, 0.3514], ["As", 0.125, 0.125, 0.3057], ["As", 0.375, 0.375, 0.3057], ["As", 0.125, 0.625, 0.3057], ["As", 0.375, 0.875, 0.3057], ["As", 0.625, 0.125, 0.3057], ["As", 0.875, 0.375, 0.3057], ["As", 0.625, 0.625, 0.3057], ["As", 0.875, 0.875, 0.3057], ["In", 0.0, 0.0, 0.262], ["In", 0.25, 0.25, 0.262], ["In", 0.0, 0.5, 0.262], ["In", 0.25, 0.75, 0.262], ["In", 0.5, 0.0, 0.262], ["In", 0.75, 0.25, 0.262], ["In", 0.5, 0.5, 0.262], ["In", 0.75, 0.75, 0.262], ["As", 0.125, 0.375, 0.2183], ["As", 0.375, 0.125, 0.2183], ["As", 0.125, 0.875, 0.2183], ["As", 0.375, 0.625, 0.2183], ["As", 0.625, 0.375, 0.2183], ["As", 0.875, 0.125, 0.2183], ["As", 0.625, 0.875, 0.2183], ["As", 0.875, 0.625, 0.2183], ["In", 0.0, 0.25, 0.1747], ["In", 0.25, 0.0, 0.1747], ["In", 0.0, 0.75, 0.1747], ["In", 0.25, 0.5, 0.1747], ["In", 0.5, 0.25, 0.1747], ["In", 0.75, 0.0, 0.1747], ["In", 0.5, 0.75, 0.1747], ["In", 0.75, 0.5, 0.1747], ["As", 0.125, 0.125, 0.131], ["As", 0.375, 0.375, 0.131], ["As", 0.125, 0.625, 0.131], ["As", 0.375, 0.875, 0.131], ["As", 0.625, 0.125, 0.131], ["As", 0.875, 0.375, 0.131], ["As", 0.625, 0.625, 0.131], ["As", 0.875, 0.875, 0.131], ["In", 0.9967, 0.0045, 0.0848], ["In", 0.2452, 0.2555, 0.0872], ["In", 0.998, 0.4993, 0.0877], ["In", 0.2552, 0.7452, 0.0857], ["In", 0.5002, 0.9988, 0.09], ["In", 0.7564, 0.2489, 0.0858], ["In", 0.4949, 0.5078, 0.0847], ["In", 0.7534, 0.7446, 0.088], ["As", 0.1189, 0.3787, 0.0427], ["As", 0.379, 0.1252, 0.0475], ["As", 0.1314, 0.8765, 0.0429], ["As", 0.3775, 0.6325, 0.0368], ["As", 0.6405, 0.3913, 0.0431], ["As", 0.8653, 0.1173, 0.0391], ["As", 0.6316, 0.8786, 0.0484], ["As", 0.8678, 0.6138, 0.0418], ["In", 0.9866, 0.2573, 0.0005], ["In", 0.2748, 0.9884, 0.0025], ["In", 0.9954, 0.7472, 0.0059], ["In", 0.2352, 0.5057, 0.9958], ["In", 0.5247, 0.2398, 0.0117], ["In", 0.7276, 0.9844, 0.9922], ["In", 0.5265, 0.7737, 0.9966], ["In", 0.7838, 0.4719, 0.9907], ["O", 0.8419, 0.8101, 0.7896], ["O", 0.1278, 0.4021, 0.569], ["Ba", 0.8532, 0.4788, 0.708], ["O", 0.2554, 0.8474, 0.8374], ["Ga", 0.233, 0.2462, 0.9579], ["Ga", 0.2298, 0.8577, 0.7181], ["O", 0.1671, 0.9816, 0.7451], ["O", 0.725, 0.4395, 0.7708], ["Ba", 0.7095, 0.2299, 0.5896], ["O", 0.2531, 0.0971, 0.9584], ["Ga", 0.0364, 0.8465, 0.6436], ["O", 0.8744, 0.3941, 0.4632], ["O", 0.0687, 0.69, 0.8142], ["Ga", 0.8488, 0.6595, 0.5366], ["O", 0.084, 0.2235, 0.9483], ["O", 0.0993, 0.2457, 0.7555], ["O", 0.5084, 0.4528, 0.9015], ["Ga", 0.6454, 0.6668, 0.6821], ["Ga", 0.4782, 0.9431, 0.933], ["Ga", 0.9445, 0.8971, 0.9447], ["Ga", 0.411, 0.6378, 0.5208], ["Ga", 0.8583, 0.961, 0.78], ["O", 0.7701, 0.7326, 0.4986], ["O", 0.8087, 0.0093, 0.833], ["O", 0.818, 0.4422, 0.8564], ["Ba", 0.4538, 0.2501, 0.6794], ["Ga", 0.3584, 0.8913, 0.4965], ["O", 0.611, 0.6308, 0.8727], ["Ga", 0.0477, 0.6402, 0.9291], ["O", 0.7351, 0.5253, 0.5239], ["O", 0.9738, 0.7141, 0.6241], ["O", 0.4315, 0.5223, 0.485], ["O", 0.2987, 0.5108, 0.9359], ["O", 0.0138, 0.1052, 0.8809], ["Ga", 0.063, 0.7352, 0.5779], ["Ga", 0.9699, 0.2537, 0.6265], ["Ga", 0.1708, 0.0751, 0.4994], ["Ga", 0.5869, 0.186, 0.9335], ["Ga", 0.1199, 0.2238, 0.7003], ["O", 0.1049, 0.6448, 0.4658], ["O", 0.602, 0.1451, 0.4544], ["Ga", 0.9457, 0.2275, 0.7718], ["Ga", 0.0986, 0.4014, 0.7551], ["Ga", 0.9463, 0.8902, 0.5085], ["O", 0.751, 0.0465, 0.6909], ["O", 0.5289, 0.6513, 0.9556], ["Ba", 0.6486, 0.6567, 0.7809], ["O", 0.7381, 0.8057, 0.6534], ["O", 0.7443, 0.0579, 0.766], ["Ga", 0.8444, 0.454, 0.8053], ["Ga", 0.7525, 0.1419, 0.8113], ["O", 0.8631, 0.9627, 0.5432], ["Ga", 0.8878, 0.0226, 0.589], ["Ba", 0.3591, 0.7778, 0.6075], ["O", 0.3079, 0.288, 0.9109], ["O", 0.3186, 0.7449, 0.5033], ["Ba", 0.6536, 0.8874, 0.5502], ["O", 0.1345, 0.8486, 0.6023], ["O", 0.8503, 0.2558, 0.7322], ["O", 0.2861, 0.3041, 0.4803], ["O", 0.3212, 0.3821, 0.5503], ["O", 0.3955, 0.8907, 0.9742], ["Ga", 0.2835, 0.0822, 0.7433], ["Ga", 0.9228, 0.9912, 0.8689], ["O", 0.1027, 0.8833, 0.6874], ["Ba", 0.1829, 0.082, 0.5951], ["Ga", 0.1248, 0.4102, 0.6474], ["O", 0.3179, 0.1453, 0.7878], ["O", 0.8398, 0.2447, 0.6513], ["O", 0.177, 0.5127, 0.7743], ["Ga", 0.3931, 0.3869, 0.501], ["O", 0.4486, 0.846, 0.8933], ["O", 0.1585, 0.6269, 0.5605], ["Ba", 0.6836, 0.8347, 0.8818], ["O", 0.9261, 0.9452, 0.6346], ["O", 0.4931, 0.9609, 0.4992], ["Ga", 0.5722, 0.3095, 0.8601], ["Ga", 0.0268, 0.9897, 0.7232], ["O", 0.7472, 0.582, 0.6506], ["O", 0.8565, 0.5997, 0.794], ["O", 0.3767, 0.5868, 0.5694], ["O", 0.9903, 0.5213, 0.9041], ["O", 0.1443, 0.1873, 0.5327], ["Ba", 0.3751, 0.6123, 0.6976], ["O", 0.9635, 0.3948, 0.7785], ["O", 0.4988, 0.2886, 0.7565], ["O", 0.3114, 0.3456, 0.9851], ["O", 0.9991, 0.659, 0.7317], ["O", 0.5375, 0.0585, 0.7809], ["O", 0.9721, 0.145, 0.5913], ["O", 0.3388, 0.8937, 0.4451], ["O", 0.5513, 0.683, 0.531], ["Ga", 0.4397, 0.0446, 0.5497], ["Ga", 0.1764, 0.3284, 0.5221], ["O", 0.744, 0.026, 0.6076], ["Ga", 0.8544, 0.1589, 0.6941], ["Ga", 0.1252, 0.7886, 0.8517], ["Ga", 0.4842, 0.9205, 0.778], ["O", 0.6365, 0.2393, 0.8149], ["Ga", 0.5956, 0.195, 0.5028], ["O", 0.523, 0.0593, 0.6936], ["Ba", 0.5956, 0.5506, 0.594], ["Ga", 0.4947, 0.5459, 0.8579], ["O", 0.6137, 0.8976, 0.9517], ["O", 0.8506, 0.6958, 0.8698], ["O", 0.5801, 0.1129, 0.546], ["Ga", 0.3957, 0.3933, 0.9376], ["Ga", 0.8827, 0.7514, 0.7387], ["O", 0.1029, 0.3898, 0.7007], ["Ga", 0.6073, 0.3609, 0.7817], ["O", 0.1452, 0.6943, 0.892], ["O", 0.0068, 0.1153, 0.6931], ["Ga", 0.6063, 0.5707, 0.9223], ["O", 0.0071, 0.8809, 0.8461], ["O", 0.446, 0.223, 0.8488], ["O", 0.3737, 0.6326, 0.8528], ["O", 0.2389, 0.0844, 0.8826], ["O", 0.0831, 0.9486, 0.9397], ["Ga", 0.8182, 0.699, 0.6277], ["O", 0.7268, 0.2722, 0.5003], ["O", 0.5252, 0.6837, 0.648], ["O", 0.7697, 0.6978, 0.5785], ["O", 0.9053, 0.9003, 0.7282], ["O", 0.6319, 0.6352, 0.4472], ["Ba", 0.3129, 0.7178, 0.9373], ["O", 0.4965, 0.8142, 0.8123], ["O", 0.9528, 0.7435, 0.9466], ["O", 0.0723, 0.9612, 0.4947], ["O", 0.2417, 0.4916, 0.6334], ["O", 0.5087, 0.3003, 0.9555], ["O", 0.3449, 0.8453, 0.6802], ["Ga", 0.8107, 0.3973, 0.5107], ["Ga", 0.8465, 0.5563, 0.8896], ["Ga", 0.0956, 0.5855, 0.5132], ["O", 0.232, 0.7261, 0.7418], ["O", 0.2636, 0.1668, 0.7007], ["O", 0.8646, 0.3545, 0.5581], ["O", 0.5047, 0.3076, 0.5225], ["Ga", 0.4621, 0.184, 0.7954], ["O", 0.1433, 0.1184, 0.4503], ["Ba", 0.8908, 0.2812, 0.8987], ["Ga", 0.3626, 0.1602, 0.8889], ["Ga", 0.2512, 0.5029, 0.5799], ["O", 0.3662, 0.9478, 0.7441], ["O", 0.7618, 0.6851, 0.7201], ["Ga", 0.3893, 0.7887, 0.8487], ["O", 0.892, 0.8871, 0.4593], ["O", 0.9827, 0.4153, 0.6258], ["O", 0.8756, 0.3481, 0.9696], ["O", 0.9718, 0.0628, 0.7715], ["O", 0.9768, 0.7605, 0.5356], ["Ga", 0.1169, 0.6513, 0.764], ["Ga", 0.4577, 0.9247, 0.6997], ["Ga", 0.9812, 0.4358, 0.5719], ["O", 0.6378, 0.131, 0.9786], ["O", 0.6643, 0.2447, 0.8942], ["Ga", 0.6381, 0.0293, 0.7301], ["O", 0.1222, 0.6298, 0.9754], ["O", 0.3744, 0.1556, 0.5802], ["Ga", 0.1256, 0.0798, 0.9201], ["Ga", 0.4354, 0.2882, 0.5719], ["O", 0.4782, 0.087, 0.9149], ["O", 0.454, 0.9215, 0.5777], ["O", 0.5743, 0.883, 0.7337], ["O", 0.1175, 0.2534, 0.6449], ["Ga", 0.9145, 0.7111, 0.8229], ["Ba", 0.1472, 0.0491, 0.8208], ["Ga", 0.654, 0.6297, 0.4977], ["O", 0.5608, 0.5925, 0.7193], ["O", 0.1083, 0.4418, 0.4947], ["Ga", 0.7759, 0.9478, 0.6518], ["O", 0.7499, 0.5356, 0.9331], ["O", 0.5206, 0.3356, 0.6109], ["O", 0.8439, 0.9511, 0.9108], ["O", 0.8701, 0.2316, 0.8174], ["O", 0.2908, 0.0062, 0.5238], ["Ba", 0.1921, 0.5063, 0.8615], ["O", 0.8776, 0.8994, 0.9915], ["O", 0.5417, 0.431, 0.8263], ["O", 0.9587, 0.5539, 0.5391]]}, "definitions": "The barrier for holes is the channel's valence edge less the insulator's, and that for electrons is the insulator's conduction edge less the channel's. By our own rule, the glass's valence edge passes over one filled level for every 20 anions, which in oxides usually puts it 0.2 to 0.7 eV under the highest, and with nitrogen can put it further. Its conduction edge passes over up to as many empty levels that are spread over fewer than ten atoms.", "run_times": ["r²SCAN and HSE06 on the channel's crystal in our DFT code (8 atoms): 52 s on 16 vCPUs (AMD EPYC).", "melt, quench and vibrations of the glass with PET-MAD, 6 runs (120 atoms): 3,152 to 3,788 s each on 4 vCPUs (AMD EPYC).", "r²SCAN relaxation of the glass in our DFT code, 6 runs (120 atoms): 149 to 359 s each on 16 vCPUs (AMD EPYC, Intel Xeon).", "levels of the glass in our DFT code, once with HSE06 and twice with dielectric-dependent PBE0, 6 runs (120 atoms): 638 to 906 s each on 16 vCPUs (AMD EPYC, Intel Xeon).", "melt and quench of the insulator on the channel with PET-MAD, 10 runs (268 atoms): 581 to 1,419 s each on 16 vCPUs (AMD EPYC, Intel Xeon).", "r²SCAN relaxation of the stack in our DFT code, 10 runs (268 atoms): 473 to 859 s each on 16 vCPUs (Intel Xeon)."]}